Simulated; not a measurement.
{"material": "amorphous Al₃O₃N", "defect": "Eu in place of Al", "method": "These results are calculated by density functional theory, in the hybrid HSE06 unless a key names another functional. The film is modelled by 6 periodic cells, with no surface, which were chosen from 12 for a low energy and a wide gap. First the learned potential PET-MAD-S 1.6 quenched them from the melt at about 60 K/ps, with springs to keep hot anions from pairing. r²SCAN then aged each by keeping whichever of over 100 local disturbances lowered it, and r²SCAN+rVV10 relaxed it to zero stress. Plain r²SCAN then relaxed its atoms once more. Each site is a random Al atom of a cell. The film only relaxes about the defect, and isn't melted or annealed with it, so an impurity that was there during growth may be bonded otherwise. Our plane-wave PAW DFT code relaxed each charge at fixed volume and spin, first in r²SCAN (500 eV) from distorted starts and from the neighbouring charges' structures, and then in HSE06 (450 eV) from the best of those, at the k-point (¼, ¼, ¼), with Γ too for the band edges. Spin–orbit coupling and zero-point motion are left out. Charged cells have Kumagai and Oba's correction, and vertical levels that of Gake et al., both in our own code, with the film's dielectric constants from perturbation theory in r²SCAN, at Γ in one to three of its cells.", "known_error": "In our tests, mostly on vacancies, H and main-group guests in oxides and nitrides, a site's thermodynamic level in HSE06 moved by 0.05 eV in VASP at the same structures (root mean square), by 0.2 in a cell four times as large, and by 0.2 with 60% more starts, which moved a mean of six sites by 0.1. Most hardly moved, and a few by 1 eV or more. Those starts moved HSE06's vertical levels by 0.4 eV, and formation energies in both HSE06 and r²SCAN by 0.2, apart from two sites in Si₃N₄. Where we compared them, HSE06's gaps of such cells lay from about 1.5 eV under measured ones (SiO₂ and AlN) to about 1 over (Nb₂O₅), so whether a level near an edge is in a real film's gap isn't settled.", "check_against_measurements": "We found no measured level of an identified defect in an amorphous nitride. In HSE06, eleven vertical levels in amorphous oxides were 0.9 eV from measured absorption, photoemission and detrapping energies (root mean square), which misses our bar of 0.6, though an absorption also has the attraction that these leave out. The error in a change was 1.2 eV, against 2.1 for predicting none. HSE06's thermodynamic levels in two silicate glasses failed against redox potentials in melts: under 80% of pairs were in order, and changes were worse than predicting none. A melt compensates each charge and these cells don't, and the errors follow the defect's charge, by about 1 eV for each unit.", "warnings": ["Where a relaxed state has an unpaired hole on the film's anions, its spin was only tried parallel to the 4f shell's."], "definitions": "A level is the Fermi level at which two relaxed charges are equal in energy, whatever barrier lies between them. A vertical level keeps the atoms of its first charge, and has no attraction between electron and hole. Each method's edges are its own highest filled and lowest empty levels of the same cell with nothing added. They can be tail states, and they and the film's own traps can lie on the miscoordinated atoms that a fast quench leaves. U is the level at which a charge gains an electron less that at which it loses one. It is given only at sites where every carrier is on or beside the defect, and the spin on the Eu changes in both steps with no bond between anions made or broken, so its mean needn't be the difference of the mean levels. A carrier counts as spread if under about half of it lies in a sphere of 15 atoms' volume. So small a cell can't hold a shallow, hydrogen-like state. A state with no unpaired electron is spin-restricted. Each method has its own state of each charge, which is the lowest that it found, except that one with a spread carrier has to be 0.7 eV lower to count, and one with a carrier trapped elsewhere 0.5 eV. Charges that weren't tried can be lower, as the film itself can trap further carriers. A bond is any contact within 0.45 Å of the covalent radii's sum that no third atom bridges at over 80°. Formation energies have the Fermi level at the method's own valence edge, and exchange atoms with distorted bcc Eu and fcc Al. They leave out what the glass itself gained, where undoing the defect shows a gain. If the Eu held all the change, its formal valence would be the charge plus 3. An atom's spin or share is that in its Voronoi cell.", "charges_tried": ["+1", "0", "−1"], "site": "2 of 6", "place_angstrom": [5.9, 6.08, 0.78], "bonds_of_the_Al_that_was_there_in_r2scan": "O at 1.76, O at 1.76, N at 1.83, N at 1.86 Å", "the_host_cells_atoms_by_number_of_bonds_in_r2scan": {"Al": {"4": 33, "5": 14, "6": 1}, "N": {"4": 16}, "O": {"2": 1, "3": 46, "4": 1}}, "structure_before_relaxing_made_from_the_r2scan_host": {"lattice_angstrom": [[10.83, -0.021, -0.147], [-0.018, 10.621, 0.015], [-0.146, 0.015, 10.441]], "positions_angstrom": {"Al1": [10.69, 5.09, 6.1], "Al2": [5.33, 10.4, 3.78], "Al3": [3.83, 0.73, 1.38], "Al4": [0.95, 2.64, 6.53], "Al5": [10.08, 8.61, 6.7], "Al6": [8.13, 3.46, 7.27], "Al7": [7.91, 5.09, 4.01], "Al8": [6.47, 2.72, 2.48], "Al9": [2.58, 6.71, 5.22], "Al10": [0.28, -0.1, 8.35], "Al11": [0.52, 5.83, 0.44], "Al12": [1.4, 1.16, 0.45], "Al13": [2.4, 9.8, 6.02], "Al14": [5.52, 9.74, 6.76], "Al15": [6.26, 5.84, 8.37], "Al16": [10.57, 10.01, 4.4], "Al17": [7.61, 9.39, 5.25], "Al18": [5.13, 4.28, 5.08], "Al19": [6.81, 8.02, 2.64], "Al20": [9.78, 3.62, 1.84], "Al21": [2.0, 3.89, 9.03], "Al22": [5.61, 6.8, 5.37], "Al23": [7.56, 3.8, 10.16], "Al24": [9.07, 10.27, 0.11], "Al25": [6.55, 1.73, 5.51], "Al26": [9.34, 2.59, 4.32], "Al27": [3.84, 0.28, 8.81], "Al28": [3.45, 6.28, -0.08], "Al29": [4.07, 6.45, 3.14], "Al30": [4.03, 7.61, 7.81], "Al31": [8.48, 0.0, 2.88], "Al32": [1.47, 7.63, 7.89], "Al33": [8.14, 0.36, 7.85], "Al34": [9.42, 7.2, 4.07], "Al35": [9.36, 6.21, 8.26], "Al36": [2.45, 9.14, 3.05], "Al37": [1.61, 2.55, 3.37], "Al38": [6.6, 0.96, -0.03], "Al39": [2.16, 9.0, 0.1], "Al40": [8.26, 7.08, 0.03], "Al41": [3.68, 1.49, 5.9], "Al42": [1.11, 5.94, 3.24], "Al43": [5.14, 3.01, 8.13], "Al44": [5.31, 8.86, -0.07], "Al45": [10.78, 8.47, 1.59], "Al46": [10.2, 2.21, 9.25], "Al47": [3.98, 3.88, 2.24], "N48": [4.31, 5.56, 1.53], "N49": [4.08, 5.74, 4.91], "N50": [10.48, 0.5, 9.99], "N51": [4.77, 9.23, 8.45], "N52": [2.74, 0.24, 10.27], "N53": [6.61, 7.81, 0.82], "N54": [2.71, 8.03, 6.5], "N55": [2.49, 7.31, 3.38], "N56": [9.31, 8.7, 5.09], "N57": [7.06, 0.17, 6.4], "N58": [6.74, 4.03, 8.42], "N59": [4.36, 10.44, 5.41], "N60": [8.26, 3.55, 3.0], "N61": [5.06, 2.73, 6.18], "N62": [-0.16, 6.99, 7.38], "N63": [7.04, 9.61, 3.5], "O64": [1.22, 4.16, 7.43], "O65": [0.57, 9.86, 6.54], "O66": [10.7, 7.27, 2.91], "O67": [7.95, 6.73, 3.15], "O68": [5.43, 3.91, 3.37], "O69": [5.04, 6.16, 9.61], "O70": [2.9, 0.61, 7.28], "O71": [1.05, 7.47, 0.61], "O72": [1.55, 9.93, 4.37], "O73": [9.31, 0.78, 4.34], "O74": [8.66, 2.04, 8.21], "O75": [3.65, 3.57, 8.73], "O76": [5.44, 7.45, 3.58], "O77": [5.31, 1.39, 8.89], "O78": [1.87, 5.15, 10.28], "O79": [1.11, 5.73, 5.05], "O80": [7.54, -0.07, 9.43], "O81": [1.16, 2.73, -0.46], "O82": [10.95, 5.01, 1.82], "O83": [4.59, 2.29, 1.76], "O84": [6.26, 1.41, 3.76], "O85": [10.7, 2.56, 2.94], "O86": [9.31, 8.52, 0.47], "O87": [3.93, 10.11, 2.73], "O88": [5.23, 6.51, 7.14], "O89": [6.66, 5.3, 5.25], "O90": [7.48, 5.35, 0.52], "O91": [7.72, 6.85, 8.64], "O92": [2.14, 1.5, 2.04], "O93": [9.98, 9.72, 2.68], "O94": [10.52, 3.32, 5.43], "O95": [9.37, 5.64, 4.89], "O96": [2.41, 4.09, 3.03], "O97": [6.35, 8.34, 5.93], "O98": [9.41, 3.28, 0.08], "O99": [9.66, 6.06, 9.97], "O100": [9.35, 4.68, 7.42], "O101": [9.41, 9.77, 7.85], "O102": [1.44, 9.54, 1.67], "O103": [2.12, 2.13, 5.17], "O104": [2.76, 6.8, 8.72], "O105": [6.78, 2.63, 0.64], "O106": [5.39, 10.5, 0.67], "O107": [8.13, 0.56, 1.3], "O108": [7.92, 2.83, 5.64], "O109": [3.71, 8.1, 0.36], "O110": [0.3, 1.59, 7.77], "O111": [1.25, 9.09, 8.89], "Eu112": [5.9, 6.08, 0.78]}}, "gap_in_hse06_ev": 4.77, "gap_in_r2scan_ev": 3.84, "levels": [{"charges": "+1/0", "above_valence_edge_in_hse06_ev": 1.27, "below_conduction_edge_in_hse06_ev": 3.49, "above_valence_edge_in_r2scan_ev": 0.71, "notes_on_hse06": ["Here the spin changes on the atoms beside the Eu, and hardly on the Eu itself."]}, {"charges": "0/−1", "above_valence_edge_in_hse06_ev": 3.44, "below_conduction_edge_in_hse06_ev": 1.32, "above_valence_edge_in_r2scan_ev": 2.71}], "vertical_levels": [{"from_charge": "+1", "to_charge": "0", "above_valence_edge_in_hse06_ev": 2.78, "below_conduction_edge_in_hse06_ev": 1.98}, {"from_charge": "0", "to_charge": "+1", "above_valence_edge_in_hse06_ev": -0.04, "below_conduction_edge_in_hse06_ev": 4.8, "notes_on_hse06": ["Here it lies within the valence band."]}, {"from_charge": "0", "to_charge": "−1", "above_valence_edge_in_hse06_ev": 4.73, "below_conduction_edge_in_hse06_ev": 0.03}, {"from_charge": "−1", "to_charge": "0", "above_valence_edge_in_hse06_ev": 2.25, "below_conduction_edge_in_hse06_ev": 2.52}], "states_in_hse06": [{"charge": "+1", "unpaired_electrons": 7, "carriers": "on or beside the defect", "lowest_of_the_charges_tried_at_fermi_levels": "below 1.27 eV", "formation_energy_in_r2scan_ev": 1.62, "correction_included_in_hse06_ev": 0.42, "bonds_of_the_added_Eu": "O at 2.17, N at 2.28, O at 2.32, O at 2.32, O at 2.40, O at 2.71, N at 2.77, O at 2.84 Å", "atoms_with_most_spin": [{"atom": "Eu112", "spin": 6.06}, {"atom": "N53", "spin": 0.81, "from_the_added_atom_angstrom": 2.8, "bonds": "Al at 1.89, Al at 1.90, Al at 1.93, Eu at 2.77 Å"}], "unpaired_electrons_tried_in_either_method": [7], "starts": {"HSE06": 3, "r²SCAN": 12}, "largest_force_ev_per_angstrom": 0.013, "relaxed_positions_of_atoms_that_moved_over_0.15_angstrom": {"Al3": [3.92, 0.47, 1.23], "Al7": [7.95, 4.95, 4.1], "Al8": [6.96, 2.47, 2.36], "Al15": [6.39, 5.88, 8.64], "Al17": [7.5, 9.29, 5.32], "Al18": [4.85, 4.05, 4.67], "Al20": [10.04, 3.62, 1.86], "Al22": [5.61, 6.49, 5.6], "Al23": [7.83, 3.77, 9.9], "Al24": [8.99, 10.6, 0.32], "Al29": [3.86, 6.34, 2.96], "Al31": [8.44, 0.02, 3.11], "Al34": [9.24, 7.22, 4.12], "Al37": [1.86, 2.36, 3.54], "Al38": [6.23, 1.2, -0.07], "Al40": [8.42, 7.28, -0.2], "Al42": [0.91, 6.27, 3.26], "Al43": [5.12, 3.14, 8.01], "Al44": [5.28, 8.61, -0.2], "Al45": [10.71, 8.67, 1.62], "Al47": [4.07, 3.35, 2.07], "N48": [3.89, 5.13, 1.5], "N49": [4.12, 5.77, 4.77], "N50": [10.48, 0.61, 10.09], "N53": [6.89, 8.0, 0.66], "N60": [8.5, 3.55, 2.97], "O66": [10.47, 7.42, 2.92], "O67": [7.83, 6.64, 3.16], "O68": [5.73, 3.77, 2.98], "O69": [5.17, 6.48, 9.86], "O71": [0.99, 7.59, 0.8], "O75": [3.76, 3.88, 8.77], "O76": [5.33, 7.19, 2.69], "O77": [5.13, 1.5, 8.84], "O78": [1.75, 5.27, 10.14], "O80": [7.51, 0.31, 9.62], "O81": [1.32, 2.72, -0.54], "O82": [11.1, 5.1, 1.87], "O83": [4.94, 1.91, 1.39], "O85": [10.97, 2.59, 2.99], "O86": [9.27, 8.8, 0.49], "O88": [5.27, 6.35, 7.32], "O89": [6.57, 5.09, 5.14], "O90": [7.74, 5.47, -0.05], "O91": [7.83, 7.03, 8.44], "O92": [2.4, 1.75, 1.92], "O93": [9.96, 9.86, 2.76], "O96": [3.38, 3.27, 3.7], "O97": [6.16, 8.21, 5.81], "O98": [9.64, 3.37, 0.08], "O99": [9.81, 6.35, 9.86], "O102": [1.42, 9.7, 1.7], "O103": [2.0, 1.91, 5.32], "O105": [6.93, 2.86, 0.53], "O106": [5.37, 10.31, 0.44], "O107": [8.08, 0.9, 1.66], "Eu112": [6.15, 5.44, 1.41]}}, {"charge": "0", "unpaired_electrons": 6, "carriers": "on or beside the defect", "lowest_of_the_charges_tried_at_fermi_levels": "above 1.27 eV and below 3.44 eV", "formation_energy_in_r2scan_ev": 2.33, "bonds_of_the_added_Eu": "O at 2.15, O at 2.24, N at 2.35, N at 2.42, O at 2.42, O at 2.43, O at 2.67 Å", "atoms_with_most_spin": [{"atom": "Eu112", "spin": 6.04}], "unpaired_electrons_tried_in_either_method": [6], "starts": {"HSE06": 2, "r²SCAN": 13}, "largest_force_ev_per_angstrom": 0.017, "relaxed_positions_of_atoms_that_moved_over_0.15_angstrom": {"Al8": [6.65, 2.62, 2.39], "Al15": [6.28, 5.82, 8.56], "Al18": [4.79, 4.13, 4.78], "Al19": [6.78, 8.11, 2.53], "Al20": [9.96, 3.62, 1.85], "Al22": [5.58, 6.59, 5.55], "Al23": [7.77, 3.77, 10.02], "Al29": [3.84, 6.46, 3.06], "Al34": [9.24, 7.19, 4.08], "Al37": [1.79, 2.36, 3.54], "Al40": [8.35, 7.18, -0.1], "Al42": [0.93, 6.24, 3.23], "Al47": [4.0, 3.6, 2.19], "N48": [3.76, 5.32, 1.61], "N53": [6.8, 7.89, 0.71], "N55": [2.36, 7.44, 3.45], "O66": [10.46, 7.35, 2.87], "O67": [7.79, 6.67, 3.18], "O68": [5.65, 3.99, 3.08], "O69": [5.04, 6.04, 9.8], "O71": [1.12, 7.49, 0.79], "O76": [5.32, 7.34, 3.0], "O78": [1.77, 5.19, 10.09], "O82": [11.11, 5.04, 1.85], "O83": [4.82, 2.13, 1.64], "O85": [10.89, 2.6, 3.0], "O86": [9.38, 8.64, 0.42], "O88": [5.23, 6.44, 7.28], "O89": [6.54, 5.15, 5.21], "O90": [7.84, 5.38, 0.23], "O92": [2.27, 1.66, 1.97], "O96": [3.25, 3.36, 3.76], "O97": [6.21, 8.26, 5.81], "O98": [9.59, 3.28, 0.08], "O99": [9.82, 6.27, 9.87], "O103": [1.98, 1.9, 5.33], "O105": [6.9, 2.71, 0.55], "Eu112": [6.07, 5.7, 1.39]}}, {"charge": "−1", "unpaired_electrons": 7, "carriers": "on or beside the defect", "lowest_of_the_charges_tried_at_fermi_levels": "above 3.44 eV", "formation_energy_in_r2scan_ev": 5.04, "correction_included_in_hse06_ev": -0.02, "bonds_of_the_added_Eu": "O at 2.23, N at 2.42, O at 2.48, N at 2.54, O at 2.65, O at 2.68, O at 2.72, O at 2.98 Å", "atoms_with_most_spin": [{"atom": "Eu112", "spin": 6.9}], "other_minima": [{"uncorrected_energy_over_this_in_hse06_ev": 0.12, "unpaired_electrons": 7}], "unpaired_electrons_tried_in_either_method": [7], "starts": {"HSE06": 2, "r²SCAN": 14}, "largest_force_ev_per_angstrom": 0.019, "relaxed_positions_of_atoms_that_moved_over_0.15_angstrom": {"Al3": [3.84, 0.53, 1.23], "Al8": [7.03, 2.5, 2.37], "Al15": [6.4, 5.86, 8.57], "Al16": [10.6, 10.01, 4.55], "Al17": [7.52, 9.31, 5.33], "Al18": [4.86, 4.02, 4.65], "Al20": [10.04, 3.63, 1.84], "Al22": [5.57, 6.56, 5.39], "Al23": [7.77, 3.72, 9.82], "Al24": [8.97, 10.62, 0.32], "Al27": [3.83, 0.13, 8.78], "Al29": [3.92, 6.37, 3.01], "Al30": [4.16, 7.41, 7.93], "Al31": [8.5, 0.0, 3.12], "Al33": [8.07, 0.44, 7.97], "Al34": [9.28, 7.23, 4.13], "Al37": [1.86, 2.33, 3.49], "Al38": [6.14, 1.24, -0.11], "Al40": [8.31, 7.41, -0.18], "Al42": [0.96, 6.27, 3.25], "Al43": [5.07, 3.11, 7.93], "Al44": [5.34, 8.6, -0.14], "Al45": [10.72, 8.66, 1.62], "Al47": [4.18, 3.5, 2.03], "N48": [3.89, 5.26, 1.52], "N49": [4.03, 5.66, 4.79], "N50": [10.45, 0.63, 10.06], "N52": [2.66, 0.13, 10.19], "N53": [6.82, 7.95, 0.78], "N58": [6.7, 3.97, 8.22], "N60": [8.52, 3.58, 2.97], "N61": [4.99, 2.67, 6.04], "O66": [10.51, 7.41, 2.93], "O68": [5.75, 3.73, 2.98], "O69": [5.04, 6.53, 9.59], "O71": [1.03, 7.56, 0.81], "O73": [9.42, 0.82, 4.48], "O75": [3.7, 3.82, 8.66], "O76": [5.4, 7.29, 3.29], "O77": [5.1, 1.48, 8.77], "O78": [1.72, 5.23, 10.16], "O80": [7.48, 0.34, 9.63], "O81": [1.31, 2.71, -0.53], "O82": [11.11, 5.09, 1.87], "O83": [4.75, 2.03, 1.2], "O85": [10.97, 2.62, 3.0], "O86": [9.34, 8.85, 0.47], "O88": [5.33, 6.34, 7.16], "O89": [6.54, 5.1, 5.06], "O90": [7.66, 5.42, -0.35], "O91": [7.83, 7.16, 8.41], "O92": [2.27, 1.55, 1.95], "O93": [10.01, 9.83, 2.81], "O96": [3.38, 3.23, 3.59], "O97": [6.2, 8.24, 5.82], "O98": [9.61, 3.39, 0.07], "O99": [9.74, 6.4, 9.95], "O103": [2.0, 1.95, 5.3], "O105": [6.95, 2.78, 0.52], "O106": [5.32, 10.36, 0.44], "O107": [8.19, 0.93, 1.7], "O111": [1.12, 9.02, 8.93], "Eu112": [6.29, 5.55, 1.39]}}]}